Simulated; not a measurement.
{"formula": "LaTi2Fe9", "space_group": "R-3m", "property": "plasma frequency and Fermi velocity", "method": {"name": "r²SCAN", "program": "The DFT code and BoltzTraP2 26.3.1", "known_error": "In our tests on 28 metals, its plasma frequencies missed the measured ones by 13% in the median and were mostly too high, most of all in the magnets Fe and FeSn, at 1.7 and 2.6 times the measured."}, "notes": ["BoltzTraP2 interpolated the bands from 968 irreducible k-points. The sums over the Fermi surface are at 300 K, without spin–orbit coupling. The plasma frequency is Drude's, unscreened. All electrons are taken to have one mean free path λ, which isn't calculated. Correlations that make electrons heavier are left out.", "These are the figures of the magnetic order that is given, and can change much with that order.", "The remaining notes are on the crystal's structure and ground state.", "r²SCAN puts the magnetic metals Cr, Fe and Co too low in energy beside many of their compounds, so one that has been made can seem unstable, most of all where that element is among its competing phases.", "r²SCAN can give a metal moments that are too large, or that the real one lacks, and can choose the wrong order."], "values": {"plasma_frequency_eV": 2.81, "rms_fermi_velocity_1e5_m_per_s": 2.73, "resistivity_times_mean_free_path_1e-16_ohm_m2": 20.8, "lowest_plasma_frequency_eV": 2.54, "highest_plasma_frequency_eV": 2.94, "resistivity_times_mean_free_path_along_best_axis_1e-16_ohm_m2": 18.5, "resistivity_times_mean_free_path_along_worst_axis_1e-16_ohm_m2": 27.5, "spin_polarisation_of_current_percent": 29}, "structure": {"cell": {"a": 4.99, "c": 23.944}, "sites": [["La", "3a", 0, 0, 0], ["Ti", "6c", 0, 0, 0.1451], ["Fe", "3b", 0, 0, 0.5], ["Fe", "6c", 0, 0, 0.3331], ["Fe", "18h", 0.1652, 0.8348, 0.2459]], "relaxed_in": "r²SCAN", "starting_structure": "a guess, made by putting other elements into a known structure and scaling its cell"}, "ground_state": {"method": "r²SCAN", "program": "dft", "energy_above_hull_meV_per_atom": 70, "magnetic_order": "ferrimagnetic"}, "notes_on_the_results": {"notes": ["The plasma frequency is 2.94 eV in the ab plane and 2.54 along c, with a root mean square of 2.81.", "The resistivity times λ is 18.5 × 10⁻¹⁶ Ω m² in the ab plane and 27.5 along c, with a harmonic mean of 20.8.", "The mean plasma frequency is 2.26 eV for the majority spin and 1.67 eV for the minority spin, which add in squares. In these sums the two spins have 0.16 and 0.42 states per eV and atom, with root-mean-square velocities of 4.20 and 1.90 × 10⁵ m/s. With one relaxation time, the current's spin polarisation is 29%, in favour of the majority spin."]}, "run_times": {"this_property": ["r²SCAN single point with band energies, 10 runs (12 atoms, 500 k-points, spin-polarised): from 21 s (bands at 58 k-points) to 52 s (bands at 132 k-points) on 16 vCPUs, summing to 5.7 min.", "BoltzTraP2, band interpolation and Boltzmann transport, 4 runs (12 atoms): from 5 s (14 bands, 58 irreducible k-points) to 10 s (16 bands, 968 irreducible k-points) on 4 vCPUs (Intel Xeon), summing to 26 s.", "Together these used 93 vCPU-minutes."]}}